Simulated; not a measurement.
{"formula": "Li2Cr2O7·2H2O", "space_group": "C2/c", "property": "electric field gradients and quadrupole couplings", "method": {"name": "r²SCAN", "program": "dft", "known_error": "In our tests on 74 crystals, 83 quadrupole couplings of various elements lay typically 10% from the measured ones, and within 25% four times in five, though small ones can be far off."}, "notes": ["The gradients are for atoms at rest. Vzz is the tensor's principal value of largest size. A coupling is the size of eQVzz/h, for the isotope's tabulated quadrupole moment Q (Stone, IAEA, INDC(NDS)-0833, 2021). A site's number counts its element's sites in the structure's order.", "Our tests had no ²H. Where water or a CH₃, NH₃ or NH₄ group turns, a measured coupling is an average, and can be far smaller.", "The remaining notes are on the crystal's structure and ground state.", "In a chromate or an alkali metal's vanadate, the gap in r²SCAN can be too wide, as four were by 15 to 23% in our tests."], "caution": "The crystal's structure or ground state is in some doubt; see the notes after the results.", "values": {"sites": {"Li1": {"Vzz_1e21_V_per_m2": -0.066, "asymmetry": 0.46, "Vzz_axis": "towards a neighbouring O", "isotope": "7Li", "quadrupole_coupling_size_MHz": 0.064, "highest_NQR_line_MHz": 0.033}, "Li2": {"Vzz_1e21_V_per_m2": 0.059, "asymmetry": 0.12, "Vzz_axis": "towards a neighbouring O", "isotope": "7Li", "quadrupole_coupling_size_MHz": 0.057, "highest_NQR_line_MHz": 0.029}, "Cr": {"Vzz_1e21_V_per_m2": 3.78, "asymmetry": 0.39, "isotope": "53Cr", "quadrupole_coupling_size_MHz": 13.7, "highest_NQR_line_MHz": 7.02}, "O1": {"Vzz_1e21_V_per_m2": 6.36, "asymmetry": 0.66, "isotope": "17O", "quadrupole_coupling_size_MHz": 3.93, "highest_NQR_line_MHz": 1.1}, "O2": {"Vzz_1e21_V_per_m2": -4.3, "asymmetry": 0.54, "isotope": "17O", "quadrupole_coupling_size_MHz": 2.66, "highest_NQR_line_MHz": 0.761}, "O3": {"Vzz_1e21_V_per_m2": -13.8, "asymmetry": 0.79, "isotope": "17O", "quadrupole_coupling_size_MHz": 8.52, "highest_NQR_line_MHz": 2.33}, "O4": {"Vzz_1e21_V_per_m2": -4.61, "asymmetry": 0.61, "isotope": "17O", "quadrupole_coupling_size_MHz": 2.85, "highest_NQR_line_MHz": 0.804}, "O5": {"Vzz_1e21_V_per_m2": -4.86, "asymmetry": 0.66, "isotope": "17O", "quadrupole_coupling_size_MHz": 3.01, "highest_NQR_line_MHz": 0.842}, "H1": {"Vzz_1e21_V_per_m2": 3.7, "asymmetry": 0.11, "isotope": "2H", "quadrupole_coupling_size_MHz": 0.256, "highest_NQR_line_MHz": 0.199}, "H2": {"Vzz_1e21_V_per_m2": 3.64, "asymmetry": 0.12, "isotope": "2H", "quadrupole_coupling_size_MHz": 0.252, "highest_NQR_line_MHz": 0.196}}}, "structure": {"cell": {"a": 7.443, "b": 7.714, "c": 12.672, "beta": 95.91}, "sites": [["Li", "4c", 0.25, 0.25, 0], ["Li", "4e", 0, 0.7333, 0.25], ["Cr", "8f", 0.1283, 0.366, 0.3602], ["O", "4e", 0, 0.4645, 0.25], ["O", "8f", 0.0053, 0.298, 0.0584], ["O", "8f", 0.1027, 0.1164, 0.8697], ["O", "8f", 0.2456, 0.208, 0.3192], ["O", "8f", 0.2388, 0.0125, 0.0861], ["H", "8f", 0.0025, 0.0671, 0.6013], ["H", "8f", 0.1706, 0.0143, 0.8513]], "relaxed_in": "r²SCAN", "starting_structure": "a calculated one from the Materials Project"}, "ground_state": {"method": "r²SCAN", "program": "dft", "energy_above_hull_meV_per_atom": 0, "magnetic_order": "none"}, "notes_on_the_results": {"notes": ["The remaining notes are on the crystal's structure and ground state.", "Learned potentials relaxed some other structures of this formula and put them higher, and DFT didn't calculate them, so one may still be lower."]}, "run_times": {"this_property": ["r²SCAN single point with electric field gradients (34 atoms, 120 k-points): 10 s on 16 vCPUs (AMD EPYC)."]}}